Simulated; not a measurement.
{"formula": "ZnGa2Po4", "space_group": "P-42m", "property": "relaxed structure and formation energy", "method": {"name": "r²SCAN+rVV10", "program": "our DFT code", "known_error": "On compounds with a large volume per atom in our tests, it missed measured formation enthalpies by 0.06 eV per atom and volumes by 1.7% on average."}, "notes": ["A learned potential took the relaxation's first steps, and DFT finished it. No distortion of lower symmetry was looked for, except any that an order of spins or orbitals brings, so the crystal may be unstable against one.", "The values with spin–orbit coupling rest on a further run, with no atom moved. All the others leave it out. In our tests on six compounds, our DFT code and VASP differed by 0.01 eV per atom on average in the coupling's effect on the formation energy. The states at the Fermi level that it has with the coupling are averaged over about 0.1 eV.", "The hull is built from a list of measured and predicted phases of these elements, in the same method. Most of those were relaxed by a learned potential and then loosely by DFT, which in a few left the potential's cell as it was.", "Without spin–orbit coupling, which lowers free atoms of Tl, Pb, Bi and Po, the cohesive energy is too high.", "The density takes Po's mass number as 209.", "Nearly all the compounds of Po from which the hull is built are copies of like elements' compounds, so a missing competing phase is likelier than usual.", "Polonium has no stable isotope, so this crystal is radioactive.", "Without spin–orbit coupling, the gap in r²SCAN+rVV10 of a compound of Pb, Bi or Po can be far wider than the real one, as it is in PbTe and Bi₂Te₃.", "With spin–orbit coupling a gap in r²SCAN+rVV10 is usually too narrow, so it needn't be nearer the real one than the gap without."], "caution": "Some of these results are doubtful; see the notes after them.", "values": {"formation_energy_eV_per_atom": -0.235, "energy_above_hull_meV_per_atom": 7, "cohesive_energy_eV_per_atom": 2.74, "band_gap_eV": 0.26, "gap_is_direct": true, "least_direct_gap_eV": 0.26, "density_g_per_cm3": 7.54, "volume_Å3_per_atom": 32.75, "magnetic_order": "none", "formation_energy_with_spin_orbit_eV_per_atom": -0.143, "band_gap_with_spin_orbit_eV": 0.0, "states_at_fermi_level_with_spin_orbit_per_eV_per_atom": 0.02, "dimensions_of_bonding": 3, "is_polar": false, "nearest_neighbours_Å": {"Zn–Po": 2.73, "Ga–Po": 2.74}, "neighbours": {"Zn": "4 Po at 2.73 Å [tetrahedron, angles 105 to 118°]", "Ga": "4 Po at 2.74 Å [tetrahedron, angles 104 to 119°]", "Po": "1 Zn at 2.73 Å and 2 Ga at 2.74 Å"}, "shortest_distances_of_other_pairs_Å": {"Po–Po": 3.94}, "lowest_mixture_of_other_formulas": [{"formula": "GaPo", "space_group": "C2/m", "share_of_atoms": 0.381, "formation_energy_eV_per_atom": -0.25, "structure_is_by_analogy": true}, {"formula": "Ga2Po5", "space_group": "I4/m", "share_of_atoms": 0.333, "formation_energy_eV_per_atom": -0.164, "structure_is_by_analogy": true}, {"formula": "ZnPo", "space_group": "F-43m", "share_of_atoms": 0.286, "formation_energy_eV_per_atom": -0.272}], "energy_above_that_mixture_meV_per_atom": -7}, "structure": {"cell": {"a": 6.103, "c": 6.156}, "sites": [["Zn", "1a", 0, 0, 0], ["Ga", "2f", 0.5, 0, 0.5], ["Po", "4n", 0.2715, 0.2715, 0.2269]], "relaxed_in": "r²SCAN+rVV10", "before_relaxation": {"source": "a guess, made by putting other elements into another crystal's structure, with its cell estimated from like compounds, by learned potentials and a fit to DFT's volumes", "space_group": "P-42m", "cell": {"a": 6.14, "c": 6.246}, "sites": [["Zn", "1a", 0, 0, 0], ["Ga", "2f", 0.5, 0, 0.5], ["Po", "4n", 0.2677, 0.2677, 0.2304]]}}, "notes_on_the_results": {"notes": ["With a gap as narrow as this crystal's, r²SCAN+rVV10 can put the wrong valley lowest, as it does in Ge.", "The formation energy is relative to hcp Zn, α-Ga and simple cubic Po.", "The crystal lies 7 meV per atom above another structure of this formula, one built by analogy with a form of ZnGa₂Te₄, in space group I-4. That structure has a formation energy of −0.242 eV per atom and 33.0 Å³ per atom, and is listed with 7 atoms in its primitive cell. On its own mesh of k-points, that structure's gap is 0.5 eV in r²SCAN+rVV10 (a full calculation, which looks between those k-points, may find it up to 1 eV narrower, or closed).", "The relaxed crystal is itself among the listed phases, one built by analogy with a form of ZnGa₂S₄.", "No moments survive from a start with parallel spins.", "The band gap is direct, at Γ. The valence bands are as high at a point near k = (0.14, 0.14, 0), to within 0.01 eV. Here k is in the reciprocal axes of the conventional cell.", "With spin–orbit coupling it has no gap, as the valence and conduction bands touch."]}, "run_times": {"relaxation_and_ground_state": ["The learned potential PET-MAD, first guess at the structure, which DFT may not use (7 atoms): 14 s on 4 vCPUs (AMD EPYC).", "Our DFT code, r²SCAN+rVV10 single point, 6 runs (7 atoms): from 10 s (48 k-points, light settings) to 51 s (36 k-points, spin-polarised) on 4 vCPUs (Intel Xeon), summing to 3.0 min.", "Our DFT code, r²SCAN+rVV10 relaxation (7 atoms, 5×5×5 k-mesh, 10 steps): 3.5 min on 4 vCPUs (Intel Xeon).", "Our DFT code, r²SCAN+rVV10 single point with band energies, 3 runs (7 atoms, 5×5×5 k-mesh): from 22 s (bands at 3 k-points) to 57 s (bands at 78 k-points) on 4 vCPUs (Intel Xeon), summing to 1.7 min.", "Our DFT code, r²SCAN+rVV10+SOC single point with band energies, 2 runs (7 atoms, 48 k-points): 50 s (bands at 11 k-points) and 14 min (with a search for the band edges over many further k-points) on 16 vCPUs (Intel Xeon).", "Our DFT code, r²SCAN+rVV10+SOC single point with density of states (7 atoms, 5×5×5 k-mesh, 10×10×10 k-mesh for the density of states): 2.2 min on 16 vCPUs (Intel Xeon).", "Together these used 5.1 vCPU-hours."]}}